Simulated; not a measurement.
{"formula": "Ba7Au4Zn", "space_group": "Cm", "property": "orbital make-up of the electronic states", "method": {"name": "r²SCAN, with Löwdin's projections of the states", "program": "our DFT code", "known_error": "In our tests on 61 crystals, our DFT code and VASP agreed within 0.05 eV on a centre and 1 point on a share nine times in ten, but another choice of orbitals often changes a share by 10 to 60% of itself, and typically moves a centre by 0.1 eV, or by 0.3 for an early metal's d and 0.7 for a metal's p."}, "notes": ["Our DFT code projects the states on free atoms' orbitals, made orthogonal by Löwdin's method, and our own script averages over energy, so counts and shares are approximate.", "A shell's centre is the mean energy of the middle 80% of its filled states, over all its element's atoms, and its marks are the means around their 10% and 90% points. Its count includes its share of the bonds, so a formally empty shell has one too.", "In our tests against measurement (in arXiv:1505.05245 and arXiv:2007.11150), r²SCAN put the d states of Zn and Cd 1.6 to 3.2 eV too high.", "Energies are from the Fermi level, and states are counted down to −12 eV, or −17 for Ba 5p and Zn 3d. A shell may have gaps between its marks, so its centre is a mean and needn't be a level. Weight in a distant band can pull a mark far out, and the centre too.", "Densities of states are of both spins, and are converged to about 5%, except beside narrow peaks and in dips. Those at the Fermi level are averaged over about 0.1 eV, so beside a steep edge they take in its tail.", "The rest of the states lies in shells that aren't named, such as most elements' outer s, or in no orbital, as between the atoms. Most metals' empty p shells aren't projected on, so their neighbours' counts and shares take in part of that weight.", "The empty d shell of Ba is projected on for the shares, and not for the counts.", "The d shell of Ba is wide enough to take in part of the neighbours' states, so its weight at the Fermi level can be too high.", "These states are calculated without spin–orbit coupling, which would split Au 5d and Ba 5p."], "caution": "The crystal's structure or ground state is in some doubt; see the notes after the results.", "values": {"filled_shells": {"Ba 5p": {"electrons_per_atom": 6.0, "centre_eV": -14.45, "lower_mark_eV": -14.6, "upper_mark_eV": -14.3}, "Au 5d": {"electrons_per_atom": 9.9, "centre_eV": -4.69, "lower_mark_eV": -4.9, "upper_mark_eV": -4.5}, "Zn 3d": {"electrons_per_atom": 10.0, "centre_eV": -7.43, "lower_mark_eV": -7.5, "upper_mark_eV": -7.4}}, "states_at_the_fermi_level_per_eV_per_atom": 0.68, "mean_states_per_eV_per_atom_in_ranges_from_the_fermi_level": {"−1.5 to 0 eV": 0.56, "−0.3 to 0 eV": 0.72, "0 to 0.3 eV": 0.75, "0 to 1.5 eV": 1.27}, "shares_at_the_fermi_level_percent": {"Ba 5d": 66, "Au 5d": 1, "the rest": 33}, "states_at_the_fermi_level_per_eV_per_atom_of_its_element": {"Ba 5d": 0.76, "Au 5d": 0.023, "Zn 3d": 0.004}}, "structure": {"cell": {"a": 15.758, "b": 4.565, "c": 14.225, "beta": 103.84}, "sites": [["Ba", "2a", 0, 0, 0], ["Ba", "2a", 0.0814, 0, 0.574], ["Ba", "2a", 0.2877, 0, 0.4324], ["Ba", "2a", 0.3887, 0, 0.7367], ["Ba", "2a", 0.5398, 0, 0.2796], ["Ba", "2a", 0.6964, 0, 0.8369], ["Ba", "2a", 0.7776, 0, 0.1392], ["Au", "2a", 0.0423, 0, 0.7876], ["Au", "2a", 0.1562, 0, 0.2072], ["Au", "2a", 0.3403, 0, 0.968], ["Au", "2a", 0.7425, 0, 0.6074], ["Zn", "2a", 0.9228, 0, 0.3691]], "relaxed_in": "r²SCAN", "starting_structure": "a calculated one from the Alexandria database"}, "ground_state": {"method": "r²SCAN", "program": "our DFT code", "energy_above_hull_meV_per_atom": 46, "magnetic_order": "ferromagnetic", "kind_of_order_is_decided_in_this_method": false}, "notes_on_the_results": {"notes": ["Within 1.5 eV of the Fermi level the density of states, per eV and atom and averaged over about 0.1 eV, is highest (1.55) at +1.25 eV. Within 1.5 eV of the Fermi level it is lowest (0.027) at the lower end of that range.", "The remaining notes are on the crystal's structure and ground state.", "The magnetic order is undecided, since no order with opposed spins was tried. DFT often gives a metal weak moments that the real one lacks, so this one's may not be real."]}, "run_times": {"this_property": ["Our DFT code, r²SCAN single point with density of states, 4 runs (12 atoms, 192 k-points, 1,125-point k-mesh for the density of states, spin-polarised): 11 to 20 min each on 16 vCPUs (AMD EPYC), summing to 57 min.", "Of these, the runs added for the analysis of the shells (methods run: r²SCAN) used 6.7 vCPU-hours.", "Of these, the runs added for the analysis of the Fermi level (methods run: r²SCAN) used 8.4 vCPU-hours.", "A calculation may also rest on runs that weren't added for it."]}}